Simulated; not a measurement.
{"formula": "Sr2GaNbO6", "space_group": "Fm-3m", "property": "phonon spectrum", "method": {"name": "harmonic phonons by finite displacements in r²SCAN", "program": "Our DFT code for the forces and phonopy 4.13 for the interpolation, with our own scripts for the force constants and sums", "known_error": "In our tests of r²SCAN, 11 of 136 crystals with a measured structure had an imaginary mode, and in 7 crystals whose lowest mode was at 20i to 73i cm⁻¹, VASP's lay within 9 cm⁻¹ of it."}, "notes": ["The force constants are from frozen waves at 8 distinct wavevectors, on a superlattice that is at least 22 Å across.", "The LO–TO splitting is from Born charges and ε∞ found by perturbation theory in our DFT code with r²SCAN.", "The zone's boundary is listed only where a wave doubles the cell.", "The dispersion's lines are in the reciprocal axes of the conventional cell, and run from Γ up to the wave that doubles the primitive cell. At ζ = 0 the longitudinal modes have their shift for that direction.", "A negative frequency is an imaginary one.", "The remaining notes are on the crystal's structure and ground state.", "In a wide-gap oxide of Ti, V, Nb, Ta, Mo or W, the gap in r²SCAN is typically 0 to 15% below the measured edge of absorption, by our tests."], "caution": "Some of these results are doubtful; see the notes after them.", "values": {"has_imaginary_modes": true, "most_imaginary_frequency_cm-1": -95, "most_imaginary_at": "Γ", "highest_frequency_cm-1": 851, "optical_frequencies_at_gamma_cm-1": [-95, -95, -95, 126, 126, 126, 127, 127, 127, 245, 245, 245, 247, 247, 247, 331, 331, 331, 432, 432, 432, 549, 549, 620, 620, 620, 851], "frequencies_at_zone_boundary_cm-1": {"X": [-59, 97, 97, 100, 101, 101, 140, 140, 169, 169, 245, 247, 247, 252, 252, 284, 290, 290, 334, 334, 398, 398, 453, 459, 559, 610, 610, 619, 764, 817], "L": [92, 92, 100, 108, 108, 124, 141, 141, 159, 159, 169, 171, 241, 250, 265, 265, 290, 290, 369, 369, 382, 382, 456, 461, 503, 503, 640, 640, 809, 827]}, "dispersion_cm-1": {"(ζ, 0, 0)": {"ζ = 0": [-95, -95, -95, 0, 0, 0, 126, 126, 127, 127, 127, 158, 245, 245, 247, 247, 247, 321, 331, 331, 432, 432, 432, 455, 549, 549, 620, 620, 773, 851], "ζ = 1/2": [-79, 72, 72, 115, 116, 116, 128, 135, 135, 139, 139, 202, 248, 248, 255, 267, 273, 273, 337, 337, 416, 416, 446, 447, 554, 582, 615, 615, 770, 839], "ζ = 1": [-59, 97, 97, 100, 101, 101, 140, 140, 169, 169, 245, 247, 247, 252, 252, 284, 290, 290, 334, 334, 398, 398, 453, 459, 559, 610, 610, 619, 764, 817]}, "(ζ, ζ, 0)": {"ζ = 0": [-95, -95, -95, 0, 0, 0, 126, 126, 127, 127, 127, 158, 245, 245, 247, 247, 247, 321, 331, 331, 432, 432, 432, 455, 549, 549, 620, 620, 773, 851], "ζ = 1/2": [87, 87, 104, 109, 114, 132, 134, 145, 150, 156, 161, 204, 219, 257, 267, 268, 284, 326, 338, 340, 392, 400, 452, 457, 502, 574, 614, 640, 793, 828], "ζ = 1": [-59, 97, 97, 100, 101, 101, 140, 140, 169, 169, 245, 247, 247, 252, 252, 284, 290, 290, 334, 334, 398, 398, 453, 459, 559, 610, 610, 619, 764, 817]}, "(ζ, ζ, ζ)": {"ζ = 0": [-95, -95, -95, 0, 0, 0, 126, 126, 127, 127, 127, 158, 245, 245, 247, 247, 247, 321, 331, 331, 432, 432, 432, 455, 549, 549, 620, 620, 773, 851], "ζ = 1/4": [53, 63, 63, 80, 80, 113, 119, 121, 121, 138, 138, 161, 228, 252, 252, 286, 286, 304, 325, 325, 419, 419, 442, 460, 526, 526, 632, 632, 787, 843], "ζ = 1/2": [92, 92, 100, 108, 108, 124, 141, 141, 159, 159, 169, 171, 241, 250, 265, 265, 290, 290, 369, 369, 382, 382, 456, 461, 503, 503, 640, 640, 809, 827]}}, "density_of_states": {"bin_width_cm-1": 50, "percent_of_modes": [1, 8, 18, 10, 8, 11, 8, 6, 4, 6, 4, 2, 7, 0, 0, 3, 4, 0], "percent_imaginary": 0.9}, "mean_frequency_cm-1": null, "zero_point_energy_meV_per_atom": null, "vibrational_entropy_J_per_K_mol_atoms": null, "isochoric_heat_capacity_J_per_K_mol_atoms": null}, "structure": {"cell": {"a": 7.893}, "sites": [["Sr", "8c", 0.25, 0.25, 0.25], ["Ga", "4a", 0, 0, 0], ["Nb", "4b", 0.5, 0.5, 0.5], ["O", "24e", 0.2497, 0, 0]], "relaxed_in": "r²SCAN", "starting_structure": "a calculated one from the Materials Project"}, "ground_state": {"method": "r²SCAN", "program": "our DFT code", "energy_above_hull_meV_per_atom": 0, "magnetic_order": "none"}, "notes_on_the_results": {"notes": ["There are imaginary modes at 3 of the 8 wavevectors that were calculated. The lowest calculated mode is 95i cm⁻¹ at Γ. It has 100% of its kinetic energy on O. O moves furthest. So the crystal would distort at 0 K, unless zero-point motion prevents it. Heat can make such a structure stable, which harmonic phonons can't show.", "The optical frequencies at Γ are without the shift of the longitudinal modes, which takes none above the highest.", "The sums over the modes don't count as values, since they need every mode to be real. With every imaginary mode, which is 0.9% of all, taken as a real one of the same size, the sums over the zone give a mean frequency of 317 cm⁻¹, a zero-point energy of 58.9 meV per atom, and at 298 K an entropy of 23.0 and a heat capacity of 20.0 J/(K·mol of atoms). The lowest gap in the spectrum runs from 462 to 502 cm⁻¹."]}, "run_times": {"this_property": ["Our DFT code, r²SCAN single point, 13 runs: from 6 s (10 atoms, 4×4×4 k-mesh) to 31 s (20 atoms, 32 k-points) on 4 vCPUs, summing to 4.6 min.", "Our DFT code, r²SCAN single point, 25 runs (40 atoms, 16 k-points): 7 to 20 s each on 16 vCPUs, summing to 4.9 min.", "Our DFT code, r²SCAN DFPT permittivity and Born charges with their ground state (10 atoms, 4×4×4 k-mesh, further k-points of its own for the field's response): 14 s on 4 vCPUs (AMD EPYC).", "phonopy, phonon spectrum and thermal properties from given force constants (10 atoms): 2 s on 4 vCPUs (AMD EPYC).", "phonopy, phonon density of states from given force constants (10 atoms): 3 s on 4 vCPUs (AMD EPYC).", "phonopy, phonon dispersion from given force constants (10 atoms): 2 s on 4 vCPUs (AMD EPYC).", "Together these used 98 vCPU-minutes."]}}